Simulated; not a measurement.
{"material": "amorphous SiO₂/largely crystalline HfO₂ with an oxide layer of 75% Sc and 25% Ti", "family": "dipole layers between amorphous silica and largely crystalline hafnia", "design": {"dopant": "Ti", "codopant": "Sc", "share": 75}, "added_cations_1e14_per_cm2": {"Sc": 5.44, "Ti": 1.81}, "method": "Learned potentials made this structure. NEP89 quenched the two films, and PET-MAD relaxed them, and then, with every mass set to 25 u, melted the middle of the stack at 5000 K, held it at 3200 K for 4.5 ps, cooled it to 1400 K in 9 ps and then to 100 K, and relaxed it. r²SCAN at 500 eV (PAW, Γ point, dipole correction) then relaxed it for up to 12 steps, towards 0.12 eV/Å. Atoms tagged 0 stayed where the potentials put them, and those tagged 2 moved as one body. The undoped stacks' and crystalline oxides' values were calculated beforehand in the DFT code, with the same PAW files. A threshold shift is the vacuum step of a blank, which is the same stack with a layer of HfO₂, less this stack's.", "check_against_measurements": "This method missed its check: for six elements, differences between mean shifts were 0.32 V off, where 0.25 was allowed and predicting no change gives 0.44. That supports a large change's direction, and not its size. The other quantities are unchecked. Measured with Sc alone, in other stacks: −0.05 V for a whole film of its oxide, with fixed charge taken out (Adachi et al., ECS Transactions 11(4), 157, 2007). Measured with Ti alone, in other stacks: about +0.25 V for 1 nm of its oxide (Maeng et al., Applied Physics Letters 96, 082905, 2010).", "limits": "There is no silicon channel, gate metal or fixed charge, and the layer was put at the interface by hand. The potentials have no explicit long-range electrostatics. PET-MAD's energies favour large dipoles more than r²SCAN's do, so it probably exaggerates differences between layers. The slab's free faces can set its gap. The melt's height is fixed by an assumed volume for each oxide, which the added thickness mostly repeats.", "note": "This is one small glass. Its step scatters from glass to glass by 0.6 to 1.2 V, depending on the layer, so only the mean of many is a prediction. A state's shares are as the DFT code divides it among the atoms, and another division would give other shares.", "zero_of_the_shifts": "The blank only adds HfO₂ to HfO₂, which should shift nothing, yet its vacuum step lies 0.26 ± 0.05 V from that of the stack with no layer, for an unknown cause. So the zero of these shifts is unsure by about that much, and those from the blank were mostly more negative than the measured ones. This layer's mean shift is negative from the blank and positive from the stack with no layer, so the calculation doesn't show which way it moves a threshold.", "threshold_shift_of_all_cells_V": {"mean": -0.134, "standard_error": 0.06, "cells": 128, "mean_from_the_stack_with_no_layer": 0.131}, "r2SCAN": {"vacuum_step_hafnia_less_silica_eV": -1.638, "slab_gap_eV": 3.678, "highest_filled_state_shares": {"O": 0.93, "Si": 0.01, "Hf": 0.03, "Sc": 0.02, "Ti": 0.01}, "lowest_empty_state_shares": {"O": 0.18, "Si": 0.0, "Hf": 0.03, "Sc": 0.07, "Ti": 0.71}, "threshold_shift_V": 0.21, "largest_force_left_eV_per_angstrom": 0.613, "dopants": {"Sc": {"effective_coordination_number": 4.97, "oxygen_bond_angstrom": 2.077, "share_of_its_oxygens_on_Si": 0.42, "share_of_its_oxygens_on_Hf": 0.46}, "Ti": {"effective_coordination_number": 4.42, "oxygen_bond_angstrom": 1.882, "share_of_its_oxygens_on_Si": 0.1, "share_of_its_oxygens_on_Hf": 0.6}}, "Si_O_Si_bridges": 43, "oxygens_on_one_Si": 10, "O_O_bonds": 0}, "structure_from_the_learned_potentials": {"cell_angstrom": [10.5, 10.5, 29.0], "elements": "O Si Si Si O O O Si O O O Si Si O Si O Si Si Si O Si O O Si O O O Si Si O O O O O Si O O Si O O Si O O O O Si O O Si O O O O Si O Si O O O Si Si O O Si O O O O O O O O O O O O O O O Hf O O O Hf O O O Hf O O Hf O Hf O O O O Hf O O O Hf O O Hf O O Hf Hf Hf O O O Hf O Hf O O O O O Hf Hf Hf Hf O O O Hf Hf O O Hf O O O Hf Hf Hf O Hf O O O O Sc Sc O Ti O Sc O O O Sc Sc Ti O O O O O O O Sc", "tags": "001111000001101110010001101001100011101001111100110101001111100011011110122121111112121212212111211222211221211221212212121221111222122211212221111111111111111111111", "positions_angstrom": [[3.377, 3.662, 6.033], [4.443, 4.417, 7.017], [6.996, 6.381, 9.214], [6.684, 0.247, 11.864], [7.807, 3.261, 10.826], [1.479, 7.238, 12.087], [4.053, 10.207, 8.482], [3.452, 9.07, 7.479], [10.32, 10.194, 5.847], [0.429, 7.787, 7.13], [9.6, 4.135, 7.345], [4.825, 8.008, 12.513], [4.48, 10.156, 10.127], [0.727, 4.237, 5.39], [10.32, 1.774, 16.15], [4.58, 8.735, 11.062], [0.202, 8.067, 11.46], [1.226, 7.245, 8.479], [0.24, 4.218, 8.463], [2.148, 4.744, 12.942], [5.361, 7.169, 6.962], [0.87, 9.965, 8.302], [9.397, 2.346, 5.356], [7.741, 7.745, 11.716], [1.01, 1.173, 9.978], [4.699, 8.564, 6.575], [10.069, 2.026, 11.731], [9.644, 3.925, 5.758], [10.428, 0.563, 8.977], [3.965, 6.643, 12.793], [9.159, 0.22, 9.901], [4.219, 6.012, 6.894], [7.773, 5.666, 7.989], [6.551, 6.678, 5.97], [2.187, 1.587, 11.0], [5.013, 3.415, 10.975], [10.156, 3.859, 9.9], [0.819, 9.331, 6.802], [6.928, 1.374, 18.115], [2.749, 7.837, 8.317], [1.814, 3.294, 6.236], [7.878, 7.308, 10.169], [1.945, 1.66, 12.568], [5.734, 0.679, 13.072], [6.601, 4.412, 12.819], [2.593, 6.003, 12.094], [6.019, 4.172, 6.625], [0.948, 5.666, 8.575], [9.53, 0.509, 11.491], [5.91, 0.394, 10.417], [9.992, 1.498, 7.724], [10.493, 9.698, 11.851], [1.41, 1.772, 5.826], [3.758, 4.043, 10.126], [2.364, 9.515, 6.351], [7.235, 5.285, 6.48], [4.462, 8.875, 13.867], [2.57, 3.027, 10.406], [0.466, 7.841, 9.857], [9.384, 3.429, 11.274], [6.47, 4.074, 11.254], [4.112, 3.984, 8.542], [5.928, 7.349, 8.489], [10.37, 1.303, 6.142], [6.328, 5.341, 10.226], [9.563, 4.429, 12.5], [1.483, 3.366, 7.834], [9.29, 7.505, 12.177], [6.368, 7.201, 12.578], [8.126, 0.856, 12.232], [3.191, 5.511, 10.626], [8.346, 4.826, 5.363], [8.564, 4.1, 16.291], [3.466, 5.354, 21.826], [10.464, 0.102, 21.823], [0.232, 5.793, 15.178], [6.964, 7.881, 21.636], [7.006, 6.58, 17.925], [3.739, 4.285, 17.845], [3.599, 8.089, 19.48], [5.264, 6.754, 20.0], [0.111, 9.773, 18.406], [3.321, 0.455, 10.847], [10.466, 3.88, 23.212], [7.427, 9.234, 17.549], [8.714, 2.586, 23.583], [0.262, 4.816, 18.052], [1.715, 1.216, 22.106], [8.628, 9.22, 19.802], [5.214, 7.838, 23.592], [3.466, 3.878, 23.209], [5.426, 9.29, 19.338], [5.217, 1.215, 22.106], [8.802, 1.17, 16.319], [1.69, 7.339, 19.688], [1.046, 0.698, 16.108], [3.464, 2.627, 21.623], [8.695, 0.189, 18.327], [5.23, 4.09, 19.94], [1.719, 5.026, 23.643], [3.465, 0.1, 21.82], [8.715, 6.472, 22.123], [1.714, 2.586, 23.577], [8.658, 1.416, 19.959], [1.5, 5.632, 16.522], [8.715, 10.282, 23.64], [10.466, 5.356, 21.831], [7.028, 8.063, 19.453], [10.464, 9.135, 23.219], [1.641, 0.556, 18.037], [4.343, 9.738, 16.382], [5.215, 2.584, 23.578], [10.458, 2.631, 21.625], [8.759, 5.222, 17.982], [5.216, 5.025, 23.642], [10.246, 7.928, 19.369], [10.456, 7.882, 21.637], [8.712, 7.839, 23.598], [2.475, 7.267, 15.837], [6.964, 2.629, 21.624], [4.114, 7.133, 17.786], [8.714, 1.219, 22.109], [6.959, 2.785, 19.61], [5.217, 6.467, 22.12], [6.966, 3.878, 23.211], [5.113, 1.511, 19.886], [6.76, 4.009, 17.974], [8.76, 3.947, 19.57], [5.014, 0.375, 18.025], [3.465, 9.134, 23.215], [6.967, 5.354, 21.828], [1.716, 10.281, 23.637], [0.223, 3.245, 19.574], [5.214, 10.281, 23.638], [1.712, 7.839, 23.59], [8.717, 5.027, 23.644], [5.273, 5.432, 18.384], [3.486, 3.034, 19.554], [6.965, 9.133, 23.218], [1.902, 4.151, 19.969], [1.715, 6.468, 22.12], [6.966, 0.101, 21.823], [3.463, 7.879, 21.635], [8.718, 6.638, 19.973], [0.052, 2.098, 17.84], [1.786, 3.07, 13.881], [9.327, 4.749, 14.428], [2.469, 4.138, 15.691], [4.09, 8.005, 15.866], [7.234, 9.233, 11.797], [7.111, 2.689, 16.395], [9.545, 7.159, 17.57], [7.915, 6.238, 14.826], [5.48, 4.104, 15.594], [6.104, 5.651, 14.208], [4.558, 0.435, 14.555], [4.011, 3.12, 16.123], [3.429, 1.781, 17.788], [5.678, 7.168, 15.603], [3.07, 9.822, 18.67], [3.405, 2.065, 14.747], [10.488, 2.855, 14.973], [5.428, 1.524, 16.162], [1.661, 1.572, 19.861], [7.622, 7.606, 16.268]]}, "structure_after_r2SCAN": {"cell_angstrom": [10.5, 10.5, 29.0], "elements": "O Si Si Si O O O Si O O O Si Si O Si O Si Si Si O Si O O Si O O O Si Si O O O O O Si O O Si O O Si O O O O Si O O Si O O O O Si O Si O O O Si Si O O Si O O O O O O O O O O O O O O O Hf O O O Hf O O O Hf O O Hf O Hf O O O O Hf O O O Hf O O Hf O O Hf Hf Hf O O O Hf O Hf O O O O O Hf Hf Hf Hf O O O Hf Hf O O Hf O O O Hf Hf Hf O Hf O O O O Sc Sc O Ti O Sc O O O Sc Sc Ti O O O O O O O Sc", "tags": "001111000001101110010001101001100011101001111100110101001111100011011110122121111112121212212111211222211221211221212212121221111222122211212221111111111111111111111", "positions_angstrom": [[3.377, 3.662, 6.033], [4.443, 4.417, 7.017], [7.058, 6.457, 9.202], [6.746, 0.347, 11.88], [7.803, 3.159, 10.849], [1.485, 7.318, 12.007], [4.053, 10.207, 8.482], [3.452, 9.07, 7.479], [10.32, 10.194, 5.847], [0.429, 7.787, 7.13], [9.6, 4.135, 7.345], [4.751, 8.029, 12.239], [4.608, 10.146, 10.035], [0.727, 4.237, 5.39], [9.956, 2.111, 15.659], [4.625, 8.646, 10.744], [0.176, 8.099, 11.418], [1.226, 7.245, 8.479], [0.24, 4.218, 8.463], [1.962, 4.803, 12.764], [5.361, 7.169, 6.962], [0.87, 9.965, 8.302], [9.397, 2.346, 5.356], [7.698, 7.857, 11.652], [1.048, 1.103, 10.019], [4.699, 8.564, 6.575], [10.177, 2.12, 11.82], [9.644, 3.925, 5.758], [10.428, 0.563, 8.977], [3.944, 6.639, 12.637], [9.18, 0.311, 9.951], [4.219, 6.012, 6.894], [7.773, 5.666, 7.989], [6.551, 6.678, 5.97], [2.275, 1.456, 11.009], [5.055, 3.57, 11.012], [10.159, 3.692, 9.821], [0.819, 9.331, 6.802], [6.593, 1.767, 17.583], [2.749, 7.837, 8.317], [1.814, 3.294, 6.236], [7.839, 7.572, 10.07], [2.052, 1.292, 12.599], [5.744, 0.918, 12.968], [6.778, 4.472, 12.86], [2.527, 6.038, 11.979], [6.019, 4.172, 6.625], [0.948, 5.666, 8.575], [9.626, 0.578, 11.527], [6.043, 0.347, 10.382], [9.992, 1.498, 7.724], [10.51, 9.716, 11.851], [1.41, 1.772, 5.826], [3.755, 4.039, 10.13], [2.364, 9.515, 6.351], [7.235, 5.285, 6.48], [4.227, 9.073, 13.368], [2.633, 2.961, 10.543], [0.418, 7.857, 9.818], [9.383, 3.441, 11.209], [6.56, 4.114, 11.292], [4.112, 3.984, 8.542], [5.928, 7.349, 8.489], [10.37, 1.303, 6.142], [6.564, 5.392, 10.284], [9.584, 4.682, 12.164], [1.483, 3.366, 7.834], [9.242, 7.551, 12.102], [6.269, 7.204, 12.305], [8.216, 0.902, 12.257], [3.125, 5.51, 10.523], [8.346, 4.826, 5.363], [8.286, 4.269, 15.856], [3.116, 5.748, 21.273], [10.115, 0.496, 21.27], [-0.06, 6.029, 14.913], [6.615, 8.275, 21.083], [6.655, 6.967, 17.42], [3.2, 4.834, 17.335], [3.261, 8.478, 18.944], [4.909, 7.109, 19.445], [-0.223, 10.164, 17.877], [3.498, 0.448, 10.83], [10.116, 4.274, 22.659], [6.97, 9.67, 17.078], [8.364, 2.98, 23.03], [-0.109, 5.261, 17.62], [1.365, 1.61, 21.553], [8.281, 9.595, 19.278], [4.865, 8.232, 23.039], [3.116, 4.272, 22.656], [5.063, 9.672, 18.863], [4.867, 1.609, 21.553], [8.484, 1.414, 15.83], [1.346, 7.732, 19.142], [0.754, 1.112, 15.562], [3.114, 3.021, 21.07], [8.336, 0.557, 17.837], [4.853, 4.474, 19.331], [1.369, 5.42, 23.09], [3.115, 0.494, 21.267], [8.366, 6.866, 21.57], [1.365, 2.98, 23.024], [8.326, 1.827, 19.42], [1.334, 5.708, 16.13], [8.366, 10.676, 23.087], [10.116, 5.75, 21.278], [6.661, 8.434, 18.928], [10.115, 9.529, 22.666], [1.304, 0.944, 17.517], [3.835, 10.126, 15.775], [4.866, 2.978, 23.025], [10.108, 3.025, 21.072], [8.386, 5.6, 17.412], [4.866, 5.419, 23.089], [9.894, 8.305, 18.816], [10.107, 8.276, 21.084], [8.363, 8.233, 23.045], [2.407, 7.193, 15.197], [6.614, 3.023, 21.07], [3.821, 7.603, 17.249], [8.365, 1.613, 21.556], [6.595, 3.188, 19.055], [4.868, 6.861, 21.567], [6.617, 4.272, 22.658], [4.759, 1.896, 19.335], [6.434, 4.406, 17.439], [8.385, 4.357, 19.034], [4.658, 0.695, 17.483], [3.116, 9.528, 22.662], [6.618, 5.748, 21.275], [1.367, 10.675, 23.084], [-0.168, 3.642, 19.046], [4.864, 10.675, 23.085], [1.363, 8.233, 23.037], [8.367, 5.421, 23.091], [4.905, 5.806, 17.77], [3.102, 3.449, 19.02], [6.616, 9.527, 22.665], [1.517, 4.522, 19.491], [1.366, 6.862, 21.567], [6.616, 0.495, 21.27], [3.113, 8.273, 21.082], [8.374, 7.029, 19.435], [-0.287, 2.484, 17.307], [1.431, 3.082, 13.496], [9.063, 5.021, 14.05], [1.89, 3.996, 15.373], [3.8, 8.292, 15.339], [7.194, 9.304, 12.066], [6.774, 2.964, 15.868], [9.099, 7.634, 17.041], [7.68, 6.501, 14.62], [5.075, 4.557, 15.342], [5.876, 5.869, 13.988], [4.031, 0.744, 13.904], [3.668, 3.368, 15.646], [3.094, 2.187, 17.274], [5.447, 7.562, 15.137], [2.738, 10.224, 18.15], [3.372, 2.661, 14.061], [10.058, 3.121, 14.429], [5.024, 1.863, 15.678], [1.305, 1.959, 19.321], [7.377, 8.052, 15.826]]}, "run_times": ["melt and quench of 2 cells with the learned potential PET-MAD, 64 runs (165 atoms): 2,443 to 5,454 s each on 4 vCPUs (AMD EPYC, Intel Xeon).", "r²SCAN relaxation, 128 runs (165 atoms): 82 to 1,142 s each on 16 vCPUs (AMD EPYC, Intel Xeon).", "HSE06 single point, 4 runs (165 atoms): 401 to 666 s each on 16 vCPUs (AMD EPYC)."]}